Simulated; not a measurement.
{"formula": "Ti3Zn2Sn", "space_group": "Cmmm", "property": "Mössbauer parameters", "of": {"nucleus": "119Sn"}, "method": {"name": "r²SCAN", "program": "dft", "known_error": "In our tests its isomer shifts missed 27 measured ones by 0.12 mm/s on average, and its splittings were typically a quarter off, and too large for tin(II)."}, "notes": ["The parameters are for atoms at rest. Velocities are for the γ ray of 23.87 keV. The splitting has the sign of eQVzz, for the excited level's tabulated quadrupole moment Q of −132 mb (Stone, IAEA, INDC(NDS)-0833, 2021).", "The hyperfine field rests on the calculated magnetic order, leaves out its orbital and dipolar parts, and isn't given as a value. At Sb in Pd₂MnSb it was 15% too large (Phys. Rev. C 13, OSTI 7362589).", "The isomer shift is against CaSnO₃ or SnO₂, from the density at the nucleus by a straight line that is fitted to the measured shifts of 27 sites. How well it ranks similar crystals hasn't been tested.", "Spin–orbit coupling is left out, which can move the gradients at and beside Sn. In our tests it moved some heavy elements' by next to nothing, and Bi's in Bi₂Se₃ by over half.", "The gradients are those of the magnetic state, whose order, uneven filling of the orbitals or slight distortion can give a site a gradient or an asymmetry that the structure's symmetry forbids.", "The remaining notes are on the crystal's structure and ground state.", "r²SCAN can give a metal moments that are too large, or that the real one lacks, and can choose the wrong order."], "structure": {"cell": {"a": 4.018, "b": 12.047, "c": 4.154}, "sites": [["Ti", "2a", 0, 0, 0], ["Ti", "4i", 0, 0.3281, 0], ["Zn", "4j", 0, 0.1744, 0.5], ["Sn", "2c", 0.5, 0, 0.5]], "relaxed_in": "r²SCAN", "starting_structure": "a calculated one from the Alexandria database"}, "values": {"sites": {"Sn": {"isomer_shift_mm_per_s": 1.61, "quadrupole_splitting_mm_per_s": 1.09, "Vzz_1e21_V_per_m2": -13.0, "asymmetry": 0.26, "Vzz_axis": "along c", "contact_hyperfine_field_T": null}}}, "ground_state": {"method": "r²SCAN", "program": "dft", "energy_above_hull_meV_per_atom": 40, "magnetic_order": "antiferromagnetic"}, "notes_on_the_results": {"notes": ["At Sn the calculation gives a contact hyperfine field of zero.", "By Löwdin's projections, Sn's valence shell holds 1.46 s and 3.59 p electrons, of which the p orbital along the axis of Vzz holds 1.23 electrons, and the two across it 1.18 each on average. These counts move charge from anions to cations, so they compare only between sites with like neighbours, and to about 0.03 electron. In our tests an imbalance of under 0.2 electron followed the gradient poorly. In a few test crystals an s electron was worth about +3.6 mm/s of shift, and a p electron −0.4."]}, "run_times": {"this_property": ["r²SCAN single point with electric field gradients, 2 runs (12 atoms, spin-polarised): 40 s (432 k-points) and 92 s (960 k-points) on 16 vCPUs (AMD EPYC).", "r²SCAN single point (12 atoms, 432 k-points, spin-polarised): 51 s on 16 vCPUs (AMD EPYC).", "Together these used 49 vCPU-minutes."]}}